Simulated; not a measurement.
{"title": "The residual resistivity of Cu (fcc) with Re on sites of Cu, 2.9 for each 100 of all its sites", "composition, at.%": {"Cu": 97.1, "Re": 2.9}, "the perfect crystal": "Cu (fcc), Fm-3m (225)", "series": ["The residual resistivity of Cu (fcc) with Re on sites of Cu", "The residual resistivity of Cu (fcc) with defects, about 3 for each 100 of all the crystal's sites", "The residual resistivity of metals with Re on sites of the host, about 3 for each 100 of all the crystal's sites"], "method": "The Kubo–Greenwood formula, summed by our own script on the levels and velocities of plane-wave PAW DFT in VASP 6.6.1, in r²SCAN, PBEsol and LDA, all on structures that PBEsol relaxed at 400 eV on 2×2×2 k-points. Each method has one self-consistent run on each cell, on 8 other inequivalent k-points, at 400 eV, with a Gaussian smearing of 0.1 eV and the PBE PAW datasets Cu and Re. The runs have no spin, and no moments were tried. A periodic cell conducts perfectly by itself, so each one's conductivity, as a mean over directions, was summed with an added scattering rate η of 0.1 to 0.5 eV (a Lorentzian's half width), and fitted to 1/(ρ + aη) + cη. The result is the cells' mean ρ, and the extrapolation is our own. The atoms are at rest, so it leaves out phonons, as well as grain boundaries, surfaces, spin–orbit coupling and localisation beyond the cell.", "structures found by": "Three supercells of different shapes each had 208 Cu sites. In each, 6 random Cu atoms were replaced by Re. Each cell was shaken and relaxed on the learned potential PET-MAD, and PBEsol then relaxed its atoms and its cell. The disorder is frozen in, and wasn't annealed. We didn't calculate whether the crystal would hold so much, or would hold it in this form, so a real film may instead have other defects, clusters or a second phase.", "our tests": "We compared about 680 of our results with about 3 defects for each 100 sites, in PBEsol, with the dilute limit by another method and program, which they needn't match exactly. In hosts with ample carriers, about 530 defects with no spin gave a median of 0.99 times that limit, with four fifths between 0.78 and 1.22 times, and all between 0.3 and 2.5. Another 70 weak scatterers, whose limit is under 5 µΩ·cm, gave 0.8 to 2.3 times, and 34 that were run with spin 0.2 to 1.9. In semimetals and other hosts with few carriers, 46 gave 0.1 to 3.3 times. That leaves out the cases that we call unresolved and ten whose guests lay in another place, and no larger amount was compared. The functionals share these errors, so their spread is no bound on them.", "lab check": "This method narrowly passed its lab check on crystals. r²SCAN (or PBEsol, for three with moments) was off by a factor of 1.32 on average, where our limit for passing is 1.35, against the measured residual resistivities of 21 crystals with 2 to 26% of vacancies or solutes. It gave 0.6 to 1.3 times the measured value, but 3.5 times for one nitride whose perfect crystal is unstable. It put in the right order all ten pairs that differ only in amount, and whose measured values differ by over 20%. None had interstitials or exchanged atoms, and none was of NiAl, TiN, Ru, Mo, Rh or Ir.", "results": {"r²SCAN": {"the residual resistivity, in µΩ·cm": 37.5, "the same from each cell alone, µΩ·cm": [47.0, 34.7, 30.9], "the same from η of 0.2 to 0.6 eV, µΩ·cm": 40.4, "the same for the perfect crystal, which should give zero, µΩ·cm": 0.0, "states at the Fermi level, per eV and atom": 0.33, "the perfect crystal's states there": 0.29}, "PBEsol": {"the residual resistivity, in µΩ·cm": 37.6, "the same from each cell alone, µΩ·cm": [47.4, 34.4, 30.9], "the same from η of 0.2 to 0.6 eV, µΩ·cm": 40.3, "the same for the perfect crystal, which should give zero, µΩ·cm": 0.0, "states at the Fermi level, per eV and atom": 0.35, "the perfect crystal's states there": 0.31}, "LDA": {"the residual resistivity, in µΩ·cm": 37.5, "the same from each cell alone, µΩ·cm": [47.4, 34.0, 31.1], "the same from η of 0.2 to 0.6 eV, µΩ·cm": 40.3, "the same for the perfect crystal, which should give zero, µΩ·cm": 0.0, "states at the Fermi level, per eV and atom": 0.35, "the perfect crystal's states there": 0.31}}, "the methods' range, as % of their mean": 0, "the resistivity over the number of defects for each 100 of all the sites, µΩ·cm": {"r²SCAN": 13, "PBEsol": 13, "LDA": 13}, "each element's rough share of the states at the Fermi level within the atoms' spheres, in r²SCAN, %": {"Cu": 84, "Re": 16}, "the relaxed cells, in PBEsol": {"density, g/cm³": 9.76, "the perfect crystal's density, g/cm³": 9.37, "swelling over the perfect crystal with as many sites, % by volume (unsure by 0.5 points or more)": 1.3, "the largest principal strain of any cell against the perfect crystal, at equal volumes, % (unsure by up to 2 points)": 0.8, "rms move of the atoms from their sites, Å": 0.03, "shortest and typical distance from an atom of the first element to the nearest of the second, Å": {"Re–Re": [2.37, 3.95], "Re–Cu": [2.5, 2.54], "Cu–Cu": [2.44, 2.51]}}, "the first cell": {"vectors, Å": [[3.575, -8.934, 8.925], [3.57, -7.148, -10.709], [12.527, 5.371, 0.004]], "atoms, Å": [["Cu", 16.09, -3.55, -8.88], ["Cu", 16.12, -5.37, -7.09], ["Cu", 16.09, -7.15, -5.33], ["Cu", 14.31, -10.72, -3.56], ["Cu", 16.1, -8.92, -3.55], ["Cu", 17.88, -7.13, -3.56], ["Cu", 14.31, -12.47, -1.76], ["Cu", 16.11, -10.69, -1.77], ["Cu", 17.88, -8.9, -1.77], ["Cu", 10.76, -5.34, -8.91], ["Cu", 12.52, -3.54, -8.9], ["Cu", 14.31, -1.76, -8.9], ["Cu", 8.95, -8.94, -7.13], ["Cu", 10.75, -7.15, -7.11], ["Cu", 12.51, -5.36, -7.1], ["Cu", 14.3, -3.56, -7.1], ["Cu", 8.93, -10.72, -5.35], ["Cu", 10.73, -8.94, -5.34], ["Cu", 12.52, -7.15, -5.32], ["Cu", 14.31, -5.36, -5.34], ["Cu", 16.1, -3.57, -5.34], ["Cu", 8.94, -12.5, -3.57], ["Cu", 10.71, -10.71, -3.56], ["Cu", 12.52, -8.94, -3.55], ["Cu", 14.31, -7.14, -3.56], ["Cu", 16.09, -5.35, -3.56], ["Cu", 8.92, -14.27, -1.78], ["Cu", 10.72, -12.51, -1.78], ["Cu", 12.51, -10.71, -1.77], ["Cu", 14.31, -8.93, -1.78], ["Cu", 16.09, -7.13, -1.78], ["Cu", 14.31, -10.69, 0.01], ["Cu", 16.1, -8.92, 0.01], ["Cu", 17.88, -7.12, 0.01], ["Cu", 5.29, -7.09, -8.88], ["Cu", 7.16, -5.31, -8.88], ["Cu", 8.95, -3.56, -8.91], ["Cu", 5.36, -8.94, -7.13], ["Cu", 7.16, -7.13, -7.13], ["Cu", 8.96, -5.34, -7.12], ["Cu", 10.73, -3.56, -7.13], ["Cu", 12.52, -1.77, -7.13], ["Cu", 14.3, 0.02, -7.12], ["Cu", 5.37, -10.73, -5.34], ["Cu", 7.15, -8.94, -5.36], ["Cu", 8.94, -7.15, -5.35], ["Cu", 10.72, -5.36, -5.34], ["Cu", 12.51, -3.57, -5.34], ["Cu", 14.3, -1.79, -5.35], ["Cu", 7.16, -10.72, -3.57], ["Cu", 8.93, -8.93, -3.57], ["Cu", 10.73, -7.15, -3.56], ["Cu", 12.52, -5.36, -3.56], ["Cu", 14.3, -3.57, -3.56], ["Cu", 7.14, -12.49, -1.78], ["Cu", 8.94, -10.72, -1.78], ["Cu", 10.72, -8.94, -1.78], ["Cu", 12.52, -7.14, -1.78], ["Cu", 14.31, -5.35, -1.78], ["Cu", 16.1, -3.57, -1.78], ["Cu", 7.12, -14.26, 0.03], ["Cu", 8.93, -12.5, 0.01], ["Cu", 10.73, -10.72, 0.01], ["Cu", 12.51, -8.92, 0.0], ["Cu", 14.3, -7.13, 0.0], ["Cu", 16.1, -5.34, 0.0], ["Cu", 12.52, -10.71, 1.78], ["Cu", 14.3, -8.91, 1.77], ["Cu", 16.09, -7.12, 1.77], ["Cu", 3.55, -7.13, -7.11], ["Cu", 5.36, -5.34, -7.12], ["Cu", 7.16, -3.56, -7.13], ["Cu", 5.37, -7.15, -5.36], ["Cu", 7.16, -5.36, -5.36], ["Cu", 8.95, -3.57, -5.36], ["Cu", 10.73, -1.78, -5.36], ["Cu", 12.49, 0.01, -5.37], ["Cu", 5.37, -8.94, -3.57], ["Cu", 7.15, -7.16, -3.58], ["Cu", 8.93, -5.38, -3.57], ["Cu", 10.72, -3.59, -3.57], ["Cu", 12.49, -1.8, -3.57], ["Cu", 5.36, -10.71, -1.78], ["Cu", 7.16, -8.94, -1.78], ["Cu", 8.95, -7.16, -1.79], ["Cu", 10.73, -5.37, -1.79], ["Cu", 12.51, -3.59, -1.78], ["Cu", 14.3, -1.8, -1.77], ["Cu", 7.15, -10.71, 0.0], ["Cu", 8.94, -8.94, 0.0], ["Cu", 10.73, -7.15, 0.0], ["Cu", 12.51, -5.36, 0.0], ["Cu", 14.31, -3.57, 0.0], ["Cu", 7.14, -12.48, 1.79], ["Cu", 8.94, -10.71, 1.79], ["Cu", 10.74, -8.93, 1.79], ["Cu", 12.52, -7.14, 1.78], ["Cu", 14.3, -5.34, 1.77], ["Cu", 16.1, -3.56, 1.78], ["Cu", 12.53, -8.93, 3.55], ["Cu", 14.31, -7.13, 3.54], ["Cu", 16.08, -5.33, 3.56], ["Cu", 3.58, -5.35, -5.37], ["Cu", 5.37, -3.56, -5.36], ["Cu", 7.16, -1.78, -5.36], ["Cu", 3.59, -7.16, -3.57], ["Cu", 5.37, -5.37, -3.58], ["Cu", 7.16, -3.58, -3.58], ["Cu", 8.96, -1.79, -3.59], ["Cu", 10.73, 0.0, -3.58], ["Cu", 12.47, 1.81, -3.58], ["Cu", 5.38, -7.16, -1.79], ["Cu", 7.16, -5.39, -1.79], ["Cu", 8.94, -3.59, -1.8], ["Cu", 10.71, -1.81, -1.79], ["Cu", 12.47, -0.01, -1.78], ["Cu", 5.37, -8.93, -0.01], ["Cu", 7.17, -7.16, 0.0], ["Cu", 8.96, -5.38, 0.0], ["Cu", 10.72, -3.58, 0.0], ["Cu", 12.51, -1.8, 0.0], ["Cu", 14.29, -0.02, -0.01], ["Cu", 5.36, -10.7, 1.78], ["Cu", 7.15, -8.93, 1.79], ["Cu", 8.95, -7.15, 1.79], ["Cu", 10.73, -5.36, 1.78], ["Cu", 12.51, -3.56, 1.77], ["Cu", 14.31, -1.79, 1.78], ["Cu", 7.15, -10.71, 3.58], ["Cu", 8.94, -8.93, 3.57], ["Cu", 10.74, -7.13, 3.57], ["Cu", 12.52, -5.34, 3.55], ["Cu", 14.3, -3.55, 3.55], ["Cu", 12.55, -7.12, 5.32], ["Cu", 14.3, -5.32, 5.34], ["Cu", 16.08, -3.55, 5.33], ["Cu", 17.87, -7.11, 3.55], ["Cu", 3.59, -3.58, -3.59], ["Cu", 5.38, -1.79, -3.57], ["Cu", 7.19, 0.0, -3.61], ["Cu", 3.6, -5.37, -1.78], ["Cu", 5.41, -3.6, -1.79], ["Cu", 7.19, -1.79, -1.81], ["Cu", 8.96, -0.01, -1.8], ["Cu", 10.7, 1.8, -1.79], ["Cu", 12.48, 3.59, -1.81], ["Cu", 3.58, -7.15, -0.01], ["Cu", 5.39, -5.39, 0.01], ["Cu", 7.2, -3.62, 0.0], ["Cu", 8.93, -1.8, 0.0], ["Cu", 10.7, -0.03, -0.01], ["Cu", 12.49, 1.76, -0.02], ["Cu", 5.36, -7.15, 1.78], ["Cu", 7.18, -5.38, 1.79], ["Cu", 8.95, -3.58, 1.79], ["Cu", 10.72, -1.78, 1.78], ["Cu", 12.53, -0.03, 1.79], ["Cu", 5.35, -8.93, 3.57], ["Cu", 7.14, -7.14, 3.56], ["Cu", 8.95, -5.35, 3.56], ["Cu", 10.74, -3.55, 3.56], ["Cu", 12.52, -1.78, 3.57], ["Cu", 14.31, 0.0, 3.58], ["Cu", 5.34, -10.72, 5.35], ["Cu", 7.14, -8.92, 5.35], ["Cu", 8.93, -7.12, 5.31], ["Cu", 10.75, -5.31, 5.32], ["Cu", 12.53, -3.54, 5.35], ["Cu", 14.31, -1.76, 5.35], ["Cu", 12.56, -5.3, 7.13], ["Cu", 14.33, -3.53, 7.14], ["Cu", 1.75, -3.58, -1.78], ["Cu", 5.43, 0.03, -1.82], ["Cu", 3.57, -3.66, 0.01], ["Cu", 5.52, -1.85, 0.0], ["Cu", 7.19, 0.01, 0.01], ["Cu", 8.95, 1.81, 0.01], ["Cu", 10.76, 3.61, 0.01], ["Cu", 3.56, -5.38, 1.79], ["Cu", 5.39, -3.61, 1.8], ["Cu", 7.18, -1.81, 1.82], ["Cu", 8.93, -0.02, 1.81], ["Cu", 3.57, -7.14, 3.56], ["Cu", 5.36, -5.37, 3.57], ["Cu", 7.16, -3.58, 3.58], ["Cu", 8.95, -1.79, 3.6], ["Cu", 10.73, -0.03, 3.61], ["Cu", 5.36, -7.13, 5.34], ["Cu", 7.15, -5.34, 5.34], ["Cu", 8.95, -3.56, 5.36], ["Cu", 10.73, -1.79, 5.38], ["Cu", 5.28, -8.89, 7.11], ["Cu", 7.16, -7.09, 7.1], ["Cu", 8.93, -5.32, 7.14], ["Cu", 1.63, -1.82, 0.01], ["Cu", 5.39, 1.81, 0.02], ["Cu", 1.75, -3.61, 1.79], ["Cu", 5.46, 0.03, 1.82], ["Cu", 3.57, -3.61, 3.59], ["Cu", 3.57, -5.37, 5.36], ["Cu", 3.56, -7.11, 7.14], ["Cu", 19.64, -10.67, -1.77], ["Re", 14.29, 0.02, -3.56], ["Re", 10.75, -7.1, 7.1], ["Re", 3.56, -1.77, -1.7], ["Re", 10.75, 1.78, 1.81], ["Re", 3.58, -0.06, 0.01], ["Re", 3.58, -1.76, 1.71]]}, "run_times": ["relaxations with the learned potential PET-MAD, and not DFT, 4 runs (208 atoms): 39 to 42 s each on 4 vCPUs (AMD EPYC, Intel Xeon).", "PBEsol relaxation, in VASP, 4 runs (208 atoms): 903 to 3,341 s each on 32 vCPUs (AMD EPYC, Intel Xeon).", "r²SCAN single point with optical matrix elements, in VASP, 6 runs (208 atoms): 2,275 to 17,859 s each on 32 vCPUs (AMD EPYC, Intel Xeon).", "PBEsol single point with optical matrix elements, in VASP, 6 runs (208 atoms): 2,152 to 6,268 s each on 32 vCPUs (AMD EPYC, Intel Xeon).", "LDA single point with optical matrix elements, in VASP, 6 runs (208 atoms): 2,284 to 6,582 s each on 32 vCPUs (AMD EPYC, Intel Xeon)."]}